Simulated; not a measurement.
{"formula": "Nb5Ru6Sn", "space_group": "Immm", "property": "plasma frequency and Fermi velocity", "method": {"name": "r²SCAN", "program": "The DFT code and BoltzTraP2 26.3.1", "known_error": "In our tests on 28 metals, its plasma frequencies missed the measured ones by 13% in the median and were mostly too high, most of all in the magnets Fe and FeSn, at 1.7 and 2.6 times the measured."}, "notes": ["BoltzTraP2 interpolated the bands from 454 irreducible k-points. The sums over the Fermi surface are at 300 K, without spin–orbit coupling. The plasma frequency is Drude's, unscreened. All electrons are taken to have one mean free path λ, which isn't calculated. Correlations that make electrons heavier are left out."], "structure": {"cell": {"a": 4.354, "b": 6.772, "c": 12.904}, "sites": [["Nb", "2a", 0, 0, 0], ["Nb", "4i", 0, 0, 0.3255], ["Nb", "4j", 0.5, 0, 0.1478], ["Ru", "4h", 0, 0.2294, 0.5], ["Ru", "8l", 0, 0.2613, 0.1707], ["Sn", "2d", 0.5, 0, 0.5]], "relaxed_in": "r²SCAN", "starting_structure": "a calculated one from the Alexandria database"}, "values": {"plasma_frequency_eV": 3.12, "rms_fermi_velocity_1e5_m_per_s": 2.58, "resistivity_times_mean_free_path_1e-16_ohm_m2": 14.4, "lowest_plasma_frequency_eV": 2.4, "highest_plasma_frequency_eV": 3.56, "resistivity_times_mean_free_path_along_best_axis_1e-16_ohm_m2": 11.1, "resistivity_times_mean_free_path_along_worst_axis_1e-16_ohm_m2": 22.7}, "ground_state": {"method": "r²SCAN", "program": "dft", "energy_above_hull_meV_per_atom": 48, "magnetic_order": "none"}, "notes_on_the_results": {"notes": ["The plasma frequency is 3.56 eV along b, 3.27 along a and 2.40 along c, with a root mean square of 3.12. On their own k-mesh, these sums have 0.88 states per eV and atom at the Fermi level.", "The resistivity times λ is 11.1 × 10⁻¹⁶ Ω m² along b, 13.4 along a and 22.7 along c, with a harmonic mean of 14.4."]}, "run_times": {"this_property": ["r²SCAN single point with band energies, 5 runs (12 atoms, 243 k-points): from 10 s (bands at 77 k-points) to 29 s (bands at 320 k-points) on 16 vCPUs (AMD EPYC), summing to 1.7 min.", "BoltzTraP2, band interpolation and Boltzmann transport, 3 runs (12 atoms, 7 bands): from 5 s (77 irreducible k-points) to 6 s (454 irreducible k-points) on 4 vCPUs (AMD EPYC), summing to 17 s.", "Together these used 29 vCPU-minutes."]}}